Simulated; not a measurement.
{"molecule": "SiH2FI", "what": "The cross section and rate for the ionisation of fluoroiodosilane by electrons, with its polarisability, in the gas", "formula": "H2FISi", "about": "Each species is calculated as one molecule in vacuum, in its lowest form found. Molecules are chosen to fill series, and some have never been made.", "series": ["The ions of SiFIX2, in the gas", "The ions of SiH2IX, in the gas", "The ions of SiH2FX, in the gas", "The ions of SiHₙFI, in the gas"], "method": {"structure": "The lowest form found of the neutral, a singlet, from starts that the learned potential OrbMol-v2 proposed. It was relaxed in ωB97X-D3(BJ), in PySCF.", "cross_section": "The binary-encounter-Bethe (BEB) model of Kim and Rudd (Phys. Rev. A 50, 3954), a formula with no fitted constant, on the binding and kinetic energies of Hartree–Fock orbitals from PySCF 2.15.1. Those are in def2-TZVP. The level with the largest share (93%) of the orbital that ωB97X-D3(BJ)'s ion lacks is moved to ωB97M-V's vertical ionisation energy, as is any that lies above that, and the others keep Hartree–Fock's energies, which are often too deep. The rates depend strongly on those levels, so they're rougher than the peak. It's the total over all the ions that a collision gives, but leaves out excitation followed by autoionisation. Orbitals of like energies are listed together. Atoms beyond Ne have that basis uncontracted, and SBKJC core potentials, after Huo and Kim (Chem. Phys. Lett. 319, 576). Ionisation from those cores is left out.", "on_G₀W₀'s_levels": "The same sum, on ωB97X-D3(BJ)'s orbitals in that basis, with their binding energies from PySCF's G₀W₀ (density-fitted, by analytic continuation), and with no level moved. Each estimates a band of the photoelectron spectrum, without spin–orbit coupling, though beyond about 20 eV a real band often breaks up into satellites. Levels that DFT puts deeper than 40 eV only keep DFT's energies, and are marked so. A level's make-up is Löwdin's, in the free atoms' orbitals.", "dipole_and_polarisability": "ωB97M-V without its VV10 term, in PySCF, with all electrons in x2c-TZVPPall and diffuse functions. The polarisability is the electronic part alone, from the dipole in small static fields."}, "checks_against_measurements": ["On 13 measured peak cross sections of main-group molecules (etchants, CO2 and halides of Si, Ga, Ge and Sn), BEB on Hartree–Fock's levels is off by a mean of 1.54 Å² (20.6%), and it misses the limits that were set beforehand (20% in values, 50% in their differences, and 85% of those with the right sign). Its mean signed error is -9.8%, and its largest is 3.71 Å². Its differences between related molecules are 38% off, and 10 of the 11 that are clearly not zero have the right sign. On those 13, BEB on G₀W₀'s levels is off by 22.7%, and misses the limits too. On 7 more (alcohols, oxides of nitrogen and C2H2), which are too few to judge, the two are off by 12.5% and 20.6%, or 16.1% and 19.5% with a rough value for SiMe4.", "The rates, and the cross sections away from the peak, aren't checked.", "On 240 measured photoelectron bands up to 20 eV, of 50 small closed-shell molecules with no metal (matched in order), G₀W₀ is off by a mean of 0.24 eV (1.6%) and at most 1.0 eV, which passes the limit of 3% that was set beforehand. On 58 measured first bands of closed shells, many with heavy atoms, G₀W₀ is off by a mean of 0.15 eV (1.3%) and at most 0.5 eV, which passes the limit of 3% that was set beforehand. Radicals' aren't checked.", "On 16 measured polarisabilities (of hydrides, halides, three metallocenes and OsO4), ωB97M-V is off by a mean of 0.31 Å³ (3.6%), which passes the limit of 6% that was set beforehand, as do its trends. It had no case like this one, so this counts as unchecked."], "vertical_ionisation_energy_eV": {"ωB97M-V": 10.03, "PBE0-D3(BJ)": 10.01, "r²SCAN-D4": 9.97, "B2GP-PLYP-D3(BJ)": 10.05, "CCSD(T)": 10.1}, "Hartree–Fock_orbitals_[binding_eV,kinetic_eV,electrons]": [[10.5, 13.5, 2, "moved to the ionisation energy"], [10.7, 13.6, 2], [12.5, 17.7, 2], [14.1, 21.3, 2], [17.4, 36.4, 2], [18.6, 75.7, 4], [21.1, 55.1, 2], [25.1, 10.8, 2], [43.6, 102.4, 2], [715.7, 1013.4, 2]], "BEB_cross_section_Å²": {"12 eV": 0.632, "15 eV": 1.99, "20 eV": 4.1, "30 eV": 6.97, "50 eV": 8.95, "70 eV": 9.18, "100 eV": 8.7, "200 eV": 6.69, "500 eV": 3.86, "1000 eV": 2.32}, "its_peak": {"eV": 65, "Å²": 9.19}, "BEB_rate_coefficient_for_Maxwellian_electrons_m³_per_s": {"kT = 2 eV": {"value": 3.2e-16, "with_the_methods'_highest_and_lowest_ionisation_energies": [3.1e-16, 3.2e-16]}, "kT = 3 eV": {"value": 2.5e-15, "with_the_methods'_highest_and_lowest_ionisation_energies": [2.4e-15, 2.5e-15]}, "kT = 5 eV": {"value": 1.5e-14, "with_the_methods'_highest_and_lowest_ionisation_energies": [1.5e-14, 1.5e-14]}, "kT = 10 eV": {"value": 7.2e-14, "with_the_methods'_highest_and_lowest_ionisation_energies": [7.1e-14, 7.2e-14]}}, "on_G₀W₀'s_levels": {"G₀W₀_levels_[binding_eV,kinetic_eV,electrons,make-up]": [[10.4, 14.1, 4, "92% I 5p"], [12.2, 21.8, 2, "58% I 5p"], [13.4, 29.0, 2, "48% H 1s, 24% Si 3p"], [16.1, 64.3, 2, "71% F 2p"], [16.5, 59.1, 2, "64% F 2p"], [16.5, 67.9, 2, "78% F 2p"], [19.2, 41.8, 2, "41% F 2p, 25% Si 3s"], [21.8, 10.6, 2, "78% I 5s"], [37.6, 102.6, 2, "86% F 2s"], [674.0, 1012.9, 2, "100% F 1s", "DFT's"]], "BEB_cross_section_Å²": {"12 eV": 0.588, "15 eV": 2.01, "20 eV": 4.27, "30 eV": 7.37, "50 eV": 9.49, "70 eV": 9.75, "100 eV": 9.26, "200 eV": 7.15, "500 eV": 4.12, "1000 eV": 2.48}, "its_peak": {"eV": 66, "Å²": 9.76}, "BEB_rate_coefficient_for_Maxwellian_electrons_m³_per_s": {"kT = 2 eV": 3.1e-16, "kT = 3 eV": 2.5e-15, "kT = 5 eV": 1.6e-14, "kT = 10 eV": 7.5e-14}, "agreement": "Its first level, at 10.32 eV, is within 1% of ωB97M-V's vertical ionisation energy without its spin–orbit shift. Its peak is 6% above that on Hartree–Fock's levels, and its rate at kT = 3 eV is 1% above theirs."}, "in_ωB97M-V": {"dipole_moment_D": 1.22, "mean_polarisability_Å³": 8.99}, "atoms_in_ωB97X-D3(BJ)_Å": "Si 0.000 0.000 0.000; H 0.408 -1.410 0.129; H 0.090 0.498 -1.383; F 0.961 0.888 0.916; I -2.263 0.240 0.778", "run_times": ["ωB97X-D3(BJ) relaxations of a neutral species, with its vibrations, and its single points in four functionals and with spin–orbit coupling, and its ions at that structure, its Hartree–Fock orbitals and its dipole in small fields, in PySCF (5 atoms): 130 s on 4 vCPUs (AMD EPYC).", "ωB97X-D3(BJ) single points of a neutral and its cation, with the neutral's Hartree–Fock orbitals and G0W0 levels, in PySCF (5 atoms): 33 s on 4 vCPUs (AMD EPYC)."]}